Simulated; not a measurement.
{"formula": "La2OSeF2", "space_group": "R-3m", "property": "large polarons", "method": {"name": "r²SCAN, by Fröhlich's model and Feynman's solution of it, from the band masses, the Born charges and the vibrations at Γ", "program": "dft", "known_error": "In our tests on six simple semiconductors and halides, the electrons' coupling lay within 20% of the value that follows from measurements in five (listed by Devreese, arXiv:cond-mat/0004497) and was half of it in CuCl (whose measured phonon we took from memory), and holes, edges of d or f bands and compounds of Pb, Bi or Po weren't tested."}, "notes": ["Spin–orbit coupling is left out. Where an edge is made of the levels of Se, other than s levels, it can change that carrier's mass severalfold, and the other values change with the mass.", "Masses are in electron masses, at the polar phonons' energy from each band edge, and α is the Fröhlich coupling. The model leaves out short-range forces, which can trap a carrier whatever its α.", "Here k is in the reciprocal vectors of the cell that is given.", "The remaining notes are on the crystal's structure and ground state.", "The gap in r²SCAN is typically 20 to 30% too narrow, by our tests."], "caution": "The crystal's structure or ground state is in some doubt; see the notes after the results.", "structure": {"cell": {"a": 4.154, "c": 44.643}, "sites": [["La", "6c", 0, 0, 0.1332], ["La", "6c", 0, 0, 0.2934], ["O", "6c", 0, 0, 0.1862], ["Se", "6c", 0, 0, 0.4207], ["F", "6c", 0, 0, 0.0358], ["F", "6c", 0, 0, 0.348]], "relaxed_in": "r²SCAN", "starting_structure": "a calculated one from the Open Quantum Materials Database"}, "values": {"electron_frohlich_coupling": null, "electron_polaron_binding_meV": null, "electron_polaron_mass_m_e": null, "hole_frohlich_coupling": 3.97, "hole_polaron_binding_meV": 187, "hole_polaron_mass_m_e": 6.3, "mean_longitudinal_polar_phonon_meV": 44}, "ground_state": {"method": "r²SCAN", "program": "dft", "energy_above_hull_meV_per_atom": 16, "magnetic_order": "none"}, "notes_on_the_results": {"notes": ["ε∞ is 4.55 and ε₀ is 15.7, and 1/ε∞ − 1/ε₀, as a mean over directions, is 0.156. The longitudinal polar modes that screen most lie between 26 and 52 meV.", "Electrons, at a point near k = (0.33, 0.33, 0): by our interpolation, one of their bands is flat, or curves the other way, in some direction, so no mass is given, and the model isn't applied.", "Holes, at Γ: the conductivity mass is 1.7, and α uses ⟨√m⟩² = 2.0, over 2 bands. Summed over the polar modes, α is 3.97, and with a mean phonon of 44 meV the length √(ħ/2mω) is 6.5 Å. The polaron is bound by 187 meV, and its mass is 6.3. With the band's anisotropy, the coupling adds to the polaron's mass, to first order, as α = 5.29 would in a round band. The bands' mixing, which is left out, would make the polaron heavier. By direction and band, the masses run from about 0.57 to 28 or more, so one mass stands for them only roughly.", "Each band within 0.12 eV of an edge is calculated out to 0.4 Å⁻¹ from it, and interpolated smoothly between the calculated directions. The conductivity mass is from the carriers' mean squared speed in those bands, by Boltzmann's weights. Their kT is set to two fifths of the phonons' energy, so that a parabolic band's current would be carried at that energy.", "For the coupling and the range of masses, a band is taken as a parabola in each direction, which understates α and the polaron's mass where it flattens further out. Where it doesn't reach the phonons' energy, the parabola is fitted where it comes nearest to that, and is rough. In the coupling, a split-off band counts by its Boltzmann factor at 300 K, or is left out if it's over 0.04 eV away and flat in some direction. A polaron's mass is the conductivity mass times the factor that Feynman's whole solution gives for the ellipsoid that best fits its band.", "The remaining notes are on the crystal's structure and ground state.", "The crystal lies 16 meV per atom above another structure of this formula, one from OQMD in space group P6_3/m."]}, "run_times": {"this_property": ["r²SCAN DFPT Γ-point phonons, permittivity and Born charges with their ground state (12 atoms, 49 k-points, 49-point k-mesh for the density and further k-points of its own for the field's response): 29 s on 16 vCPUs (AMD EPYC).", "r²SCAN single point with band energies (12 atoms, 49 k-points, bands at 197 k-points): 10 s on 16 vCPUs (AMD EPYC).", "r²SCAN single point with band energies, 6 runs (12 atoms, 49 k-points): from 6 s (bands at 1 k-point) to 54 s (bands at 366 k-points) on 4 vCPUs, summing to 95 s.", "Together these used 17 vCPU-minutes."]}}